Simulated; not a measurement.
{"formula": "Cs2ZnOs(CN)6", "space_group": "Fm-3m", "property": "band gap under pressure", "method": {"name": "r²SCAN, from cells of slightly less and more volume with the shape and atoms relaxed, at 0 K", "program": "dft", "known_error": "In our tests of r²SCAN on nine mostly stiff crystals without moments, the gap's dE/d ln V was on average 1.0 eV from the measured one and its dE/dP 7 meV per GPa, though a soft crystal's error per GPa can be many times that."}, "notes": ["The slopes leave out spin–orbit coupling, which can change them.", "The remaining notes are on the crystal's structure and ground state.", "The gap in r²SCAN is typically 20 to 30% too narrow, by our tests.", "With spin–orbit coupling a gap in r²SCAN is usually too narrow, so it needn't be nearer the real one than the gap without."], "caution": "Some of these results are doubtful; see the notes after them.", "values": {"gap_slope_with_pressure_meV_per_GPa": 3.2, "gap_slope_with_log_volume_eV": -0.21, "least_direct_gap_slope_with_log_volume_eV": -0.61, "hydrostatic_bulk_modulus_GPa": 64.2}, "structure": {"cell": {"a": 10.614}, "sites": [["Cs", "8c", 0.25, 0.25, 0.25], ["Zn", "4a", 0, 0, 0], ["Os", "4b", 0.5, 0.5, 0.5], ["C", "24e", 0.31, 0, 0], ["N", "24e", 0.2, 0, 0]], "relaxed_in": "r²SCAN", "starting_structure": "a calculated one from the Materials Cloud three-dimensional crystals database, as copied in the data set Massive Atomic Diversity"}, "ground_state": {"method": "r²SCAN", "program": "dft", "energy_above_hull_meV_per_atom": 0, "band_gap_eV": 4.68, "band_gap_with_spin_orbit_eV": 4.49, "magnetic_order": "none"}, "notes_on_the_results": {"notes": ["With 2% less and more volume (steps of 0.02 in ln V), and the shape and atoms relaxed, the pressure changes by +1.35 and −1.21 GPa, which is a bulk modulus of 64.2 GPa.", "The r²SCAN gap changes by +4 meV when squeezed and by −4 meV when stretched, so dE/d ln V is −0.21 eV and dE/dP is 3.2 meV per GPa.", "The least direct gap changes by +13 meV when squeezed and by −12 meV when stretched, so its dE/d ln V is −0.61 eV and its dE/dP is 9.5 meV per GPa.", "A slope of under 1 eV in the volume is within the method's error, so even its sign is unsure."]}, "run_times": {"this_property": ["r²SCAN relaxation in a fixed cell, 3 runs (16 atoms, 5×5×5 k-mesh): from 5 s (2 steps) to 9 s (4 steps) on 16 vCPUs (AMD EPYC), summing to 22 s.", "r²SCAN single point with band energies, 3 runs (16 atoms, 3×3×3 k-mesh, bands at 10 k-points): 7 to 8 s each on 4 vCPUs (AMD EPYC), summing to 22 s.", "Together these used 7.3 vCPU-minutes."]}}